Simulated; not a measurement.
{"film": "amorphous Ga₂O₃", "defect": "one added H", "method": "Plane-wave PAW DFT in VASP 6.6.1, with the potentials In_d, Ga_d_GW, Zn, O and H, at 450 eV, in a periodic amorphous cell of about 72 metal atoms, made self-consistent at the one k-point (¼, ¼, ¼). Each run begins with a rough one in PBEsol, which in a charged cell gives a BRMIX warning, as it starts from neutral atoms. Every run is a single point at a structure that r²SCAN relaxed in our DFT code, in a cell that a learned potential had quenched. A defect's structure is a minimum from a search about one site. It needn't be the lowest there, nor its charge the stable one. The cell has one defect for about 100 O, and a uniform background cancels any charge. Its O are matched to the perfect film's by the least movement, which also names any vacant site, and a distance from the defect is from the nearest of that site and its H. r²SCAN and LAK are meta-GGAs, and HSE06 is a screened hybrid. A shift is a core electron's binding energy, as XPS sees it, less its element's mean in the perfect cell. An initial-state shift has no hole, and is that of the depth of r²SCAN's 1s level, for the metals too. A shift with the hole comes from the cost in total energy of taking an electron from one atom's O 1s, In 3d, Ga 2p or Zn 2p shell and out of the cell, while the valence electrons relax, without spin, and the atoms and the other core electrons are held. That cost less the 1s level's depth is set against its mean over eight O, or two atoms of that metal, drawn at random from the perfect cell, and the difference is added to the initial-state shift. A defect's cell is aligned with the perfect one on the levels of the half of the atoms that lie furthest from the defect. The atoms described are any hydroxyl's O, the nearest metal to any H on metal and, where electrons are trapped, the nearby metal or pair of metals whose spheres gain most s electrons in r²SCAN. Beside an H, those must also match the metals that hold the electrons in our DFT code. If that leaves no O or no metal, the most changed one is added, which is that within 4 Å whose 1s level the defect moves most, up or down. In, Ga and Zn count as bonded to O within 2.65, 2.35 and 2.5 Å, and to H within 2.45, 2.2 and 2.25, and H to O within 1.3.", "film's_making": "The film is modelled by 8 cubic, periodic and stoichiometric cells of 180 atoms, with no surface and no hydrogen of their own. A learned potential cooled each from a melt, at 10 K/ps from 1,900 to 700 K, at no pressure. r²SCAN relaxed the cells to zero pressure, though a cube keeps a shear stress of about 1 GPa, and aged them: it put a vacancy (neutral, and +2) or a proton at each O, or a hydride beside each metal atom, relaxed, undid that and relaxed again, and kept any form that was over 0.04 eV lower with no O–O or metal–metal bond. A wider search can still find lower ones. A sputtered or ALD film isn't made so, and its structure may differ.", "known_errors": "An initial-state shift can have the wrong sign beside a defect: in our first 450 or so defects, r²SCAN's hole added 0.4 to 1.0 eV at a hydroxyl, and took 0.3 to 1.0 eV from a metal with trapped electrons, 0.2 ± 0.1 from a hydride's metal and 0.1 ± 0.2 from an O beside a vacancy. Beside a charged defect that was alone, with no free carriers, the shifts would be roughly 0.2 eV higher for each positive charge and lower for each negative one, which can be 100% of them, and that isn't added. The few drawn atoms leave the zero of the shifts with a hole unsure by about 0.04 eV, or 8% of a shift of 0.5 eV. In five defects' cells, a cutoff of 600 eV or four k-points moved r²SCAN's shifts by at most 0.01 eV, or 2% of their mean size. Between gases, such shifts were within about 5% of those of PySCF with all electrons, though each metal had only two or three gases. No larger cell was tried, and no second code has repeated a film.", "lab_check": "Against hydroxyls' measured O 1s shifts in eight crystalline hydroxides and oxyhydroxides, r²SCAN's were 14% (0.16 eV) off on average, mostly too small, which passes our bar of 25%. LAK's and HSE06's were 12% off. In amorphous InGaZnO₄, ZnGa₂O₄ and ZnAl₂O₄, seven separations of O 1s from a metal's line, less the same in that metal's own oxide, were 92% (0.23 eV) off in r²SCAN, which misses that bar, though the sources themselves scatter by 0.1 to 0.3 eV. The shifts of metal–metal bonds in GaSe and InSe had the right sign and were 33% too small, but are too few for a test. No shift at a vacancy or a hydride was checked.", "series": "XPS shifts: added H atoms in amorphous Ga₂O₃", "cell": {"name": "cell 6, site 144", "atoms_with_no_defect": "Ga72 O108", "side_Å": 12.91, "film's_density_g/cm³": 5.26}, "charge": "−1", "hydrogen_is": "H on metal", "atoms_within_4_Å_of_the_defect_or_described_below,_by_their_numbers_in_this_cell,_xyz_in_Å": "H 180: 0.00 0.00 0.00; Ga 8: -1.06 1.12 -0.43; Ga 47: -0.69 -1.37 -1.35; O 79: -1.89 -1.76 0.07; O 113: -1.91 0.24 -1.81; O 177: 0.67 -0.73 -2.59; O 164: 2.23 -1.02 1.32; O 167: -0.20 2.58 -1.13; O 128: -2.19 1.58 0.93; O 72: 0.54 -2.76 -0.70; O 144: 2.55 1.34 -0.61; Ga 43: 2.81 0.66 1.08; O 143: 1.71 1.77 2.15; Ga 20: -2.39 -1.95 1.76; Ga 17: 1.70 3.06 -0.72; O 145: -0.65 0.64 3.46; Ga 57: 2.50 -0.66 -2.59; Ga 22: 2.35 -2.81 -0.30; O 163: 3.29 -1.37 -1.10; Ga 31: -1.98 1.78 2.83; O 105: -1.77 -2.73 -2.18; Ga 64: 1.14 0.92 3.70", "about_this_form": ["This form came from a search for H on metal, which usually isn't the lowest at this charge: in r²SCAN a hydroxyl beside a metal–metal bond is often lower."], "atoms": [{"line": "O 1s of atom 79", "is": "the most changed O within 4 Å", "neighbours_(and_how_many_O_each_metal_has)": "Ga at 1.77 Å (4 O), Ga at 1.90 Å (5 O), Ga at 1.97 Å (6 O)", "from_the_defect_Å": 2.58, "in_the_perfect_film": "Ga at 1.86 Å (4 O), Ga at 1.89 Å (5 O), Ga at 1.96 Å (4 O)", "moved_from_there_Å": 1.37, "initial-state_shift_in_r²SCAN_eV": -0.62, "of_which_the_change_from_the_perfect_film_eV": -1.08, "shift_with_the_hole_eV": {"r²SCAN": -0.56, "LAK": -0.57, "HSE06": -0.58}}, {"line": "Ga 2p of atom 8", "is": "the nearest metal to an H on metal", "neighbours": "O at 1.83, 1.83 and 1.85 Å; H at 1.60 Å; nearest metal Ga at 2.69 Å", "from_the_defect_Å": 1.6, "in_the_perfect_film": "O at 1.78, 1.81, 1.84 and 1.96 Å; nearest metal Ga at 2.77 Å", "moved_from_there_Å": 0.34, "initial-state_shift_in_r²SCAN_eV": -0.39, "of_which_the_change_from_the_perfect_film_eV": -0.26, "shift_with_the_hole_eV": {"r²SCAN": -0.47, "LAK": -0.53, "HSE06": -0.49}}], "other_atoms_within_4_Å": {"columns": "the atom (and its neighbours), its distance from the defect in Å, its initial-state shift in r²SCAN, and the change in that from the perfect film, in eV", "rows": ["Ga 47 (5 O and 1 H, was 5 O) 2.05 -0.02 -0.39", "O 113 (Ga3) 2.64 -0.66 -0.12", "O 177 (Ga3) 2.77 0.14 -0.39", "O 164 (Ga2) 2.78 -0.73 0.02", "O 167 (Ga3) 2.82 -0.18 -0.17", "O 128 (Ga3) 2.86 -0.01 0.01", "O 72 (Ga3) 2.90 0.03 -0.40", "O 144 (Ga3) 2.95 -0.11 -0.03", "Ga 43 (4 O) 3.08 -0.08 0.02", "O 143 (Ga3) 3.27 0.63 0.04", "Ga 20 (4 O) 3.55 -0.07 -0.50", "Ga 17 (5 O) 3.57 0.09 -0.03", "O 145 (Ga3) 3.58 -0.13 0.09", "Ga 57 (4 O) 3.66 0.30 -0.16", "Ga 22 (4 O) 3.68 -0.23 -0.14", "O 163 (Ga3) 3.73 0.55 -0.05", "Ga 31 (5 O) 3.89 0.15 0.04", "O 105 (Ga3) 3.92 -0.18 -0.77", "Ga 64 (4 O) 3.98 -0.22 0.05"]}, "initial-state_shifts_in_r²SCAN_of_the_cell's_108_O": {"mean_change_from_the_perfect_film_of_the_12_within_4_Å_eV": -0.24, "greatest_eV": {"here": 0.95, "at_the_same_sites_in_the_perfect_film": 1.18}, "number_over_+0.8_eV": {"here": 2, "at_the_same_sites_in_the_perfect_film": 2}}, "rough_addition_to_the_shifts_beside_the_defect_if_it_were_alone,_with_no_background_or_free_carriers,_as_a_point_charge_in_the_film's_calculated_static_permittivity_eV": -0.23, "mean_seconds_for_one_hole_on_16_vCPUs,_with_the_last_two_starting_from_r²SCAN's_orbitals": {"the start in PBEsol": 333, "r²SCAN": 412, "LAK": 432, "HSE06": 3615}, "run_times": ["r²SCAN ground state, with core levels and field gradients, in VASP, 2 runs (180 to 181 atoms): 644 to 647 s each on 16 vCPUs (AMD EPYC).", "single points with a core hole in r²SCAN, then LAK, then HSE06, in VASP, 2 runs (181 atoms): 4,451 to 5,138 s each on 16 vCPUs (AMD EPYC).", "LAK ground state, with core levels and field gradients, in VASP (181 atoms): 985 s on 16 vCPUs (Intel Xeon).", "HSE06 ground state, with core levels and field gradients, in VASP (181 atoms): 3,393 s on 16 vCPUs (Intel Xeon)."]}